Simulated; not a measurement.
{"formula": "FeAl2Si2", "space_group": "C2/m", "property": "Bader charges", "method": {"name": "r²SCAN, with Bader's analysis of the density", "program": "our DFT code", "known_error": "In our tests on over 100 crystals, our DFT code's and VASP's mean charges of an element differed by 0.01 e in the median, and by about 0.3 e at most, in perchlorates, where our DFT code's match a calculation with all the electrons."}, "notes": ["Sites are numbered by element in the order of the structure's list, and are given only where an element's atoms differ by 0.05 e or more.", "A Bader charge is not an oxidation state: in a salt it's usually smaller, and in an alloy it also counts how the atoms share the space.", "Our own script averages the atoms' charges, and gives any maximum of the density on a bond between two like atoms of a non-metal or metalloid to those atoms.", "Electrons between the atoms, as in an electride, count as an atom's unless the density has a maximum there.", "The remaining notes are on the crystal's structure and ground state.", "r²SCAN puts the magnetic metals Cr, Fe and Co too low in energy beside many of their compounds, so one that has been made can seem unstable, most of all where that element is among its competing phases."], "caution": "The crystal's structure or ground state is in some doubt; see the notes after the results.", "values": {"mean_charges_e": {"Fe": -2.27, "Al": 1.85, "Si": -0.71}, "charges_of_unlike_sites_e": {"Al1": 1.91, "Al2": 1.78, "Si1": -1.16, "Si2": -0.27}, "mean_basin_volumes_Å3": {"Fe": 19.6, "Al": 7.0, "Si": 18.1}}, "structure": {"cell": {"a": 8.459, "b": 3.655, "c": 11.554, "beta": 128.71}, "sites": [["Fe", "4i", 0.1187, 0, 0.3098], ["Al", "4i", 0.4271, 0, 0.8448], ["Al", "4i", 0.4095, 0, 0.3163], ["Si", "4i", 0.1942, 0, 0.9104], ["Si", "4i", 0.1787, 0, 0.5376]], "relaxed_in": "r²SCAN", "starting_structure": "a calculated one from the Alexandria database"}, "ground_state": {"method": "r²SCAN", "program": "our DFT code", "energy_above_hull_meV_per_atom": 57, "magnetic_order": "none"}, "notes_on_the_results": {"notes": ["The remaining notes are on the crystal's structure and ground state.", "The crystal's relaxation moved far from the starting structure."]}, "run_times": {"this_property": ["Our DFT code, r²SCAN single point with Bader charges (10 atoms, 768 k-points): 2.7 min on 4 vCPUs (Intel Xeon)."]}}